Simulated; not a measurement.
{"formula": "Li4ScUO6", "space_group": "C2", "property": "electric field gradients and quadrupole couplings", "method": {"name": "r²SCAN+U (U = 1 eV on uranium)", "program": "dft", "known_error": "In our tests on 74 crystals, none a known magnet or with a U, 83 quadrupole couplings lay typically 10% from the measured ones, but small ones can be far off, and in four salts with nearly degenerate d orbitals Fe's Mössbauer splittings were mostly 1.6 to 3 times too large."}, "notes": ["The gradients are for atoms at rest. Vzz is the tensor's principal value of largest size. A coupling is the size of eQVzz/h, for the isotope's tabulated quadrupole moment Q (Stone, IAEA, INDC(NDS)-0833, 2021). A site's number counts its element's sites in the structure's order.", "Spin–orbit coupling is left out, which can move the gradients at and beside U. In our tests it moved some heavy elements' by next to nothing, and Bi's in Bi₂Se₃ by over half.", "The gradients are those of the magnetic state, whose order, uneven filling of the orbitals or slight distortion can give a site a gradient or an asymmetry that the structure's symmetry forbids. Where it makes a site's atoms differ, the largest is given. An NQR line leaves out the hyperfine field of that order, which would split it.", "The remaining notes are on the crystal's structure and ground state.", "The ground state's moments on uranium are the spins alone, without the orbital moments that spin–orbit coupling brings. The real moments on uranium, and their order, may be quite different, or they may vanish.", "In our tests on UO₂, CeO₂ and CeF₃, the gap in r²SCAN+U was about 1 to 3 eV too narrow (against the measured gaps in Chen and Kaltsoyannis, J. Phys. Chem. C 126, 11426, 2022; Lukens et al., Chemical Science, 2023; and Itoh et al., Journal of Luminescence, 2009).", "With spin–orbit coupling a gap in r²SCAN+U is usually too narrow, so it needn't be nearer the real one than the gap without.", "r²SCAN+U can choose the wrong magnetic order, or give one to a crystal that really has none."], "caution": "Some of these results are doubtful; see the notes after them.", "structure": {"cell": {"a": 5.436, "b": 9.568, "c": 5.194, "beta": 108.74}, "sites": [["Li", "2a", 0, 0, 0], ["Li", "2a", 0, 0.2987, 0], ["Li", "2a", 0, 0.6887, 0], ["Li", "2b", 0, 0.1589, 0.5], ["Sc", "2b", 0, 0.8272, 0.5], ["U", "2b", 0, 0.4944, 0.5], ["O", "4c", 0.2274, 0.6642, 0.7406], ["O", "4c", 0.2475, 0.8339, 0.2617], ["O", "4c", 0.2408, 0.9856, 0.7281]], "relaxed_in": "r²SCAN+U (U = 1 eV on uranium)", "starting_structure": "a calculated one from the Open Quantum Materials Database"}, "values": {"sites": {"Li1": {"Vzz_1e21_V_per_m2": 0.092, "asymmetry": 0.47, "isotope": "7Li", "quadrupole_coupling_size_MHz": 0.089, "highest_NQR_line_MHz": 0.046}, "Li2": {"Vzz_1e21_V_per_m2": -0.069, "asymmetry": 0.5, "isotope": "7Li", "quadrupole_coupling_size_MHz": 0.067, "highest_NQR_line_MHz": 0.035}, "Li3": {"Vzz_1e21_V_per_m2": -0.11, "asymmetry": 0.01, "isotope": "7Li", "quadrupole_coupling_size_MHz": 0.107, "highest_NQR_line_MHz": 0.053}, "Li4": {"Vzz_1e21_V_per_m2": 0.007, "asymmetry": 0.92, "isotope": "7Li", "quadrupole_coupling_size_MHz": 0.007, "highest_NQR_line_MHz": 0.004}, "Sc": {"Vzz_1e21_V_per_m2": 1.14, "asymmetry": 0.39, "Vzz_axis": "at 51° to its shortest bond (to O)", "isotope": "45Sc", "quadrupole_coupling_size_MHz": 6.06, "highest_NQR_line_MHz": 1.28}, "U": {"Vzz_1e21_V_per_m2": null}, "O1": {"Vzz_1e21_V_per_m2": 0.83, "asymmetry": 0.3, "isotope": "17O", "quadrupole_coupling_size_MHz": 0.515, "highest_NQR_line_MHz": 0.152}, "O2": {"Vzz_1e21_V_per_m2": 0.85, "asymmetry": 0.17, "isotope": "17O", "quadrupole_coupling_size_MHz": 0.525, "highest_NQR_line_MHz": 0.156}, "O3": {"Vzz_1e21_V_per_m2": 0.75, "asymmetry": 0.36, "isotope": "17O", "quadrupole_coupling_size_MHz": 0.465, "highest_NQR_line_MHz": 0.136}}}, "ground_state": {"method": "r²SCAN+U", "program": "dft", "energy_above_hull_meV_per_atom": 48, "magnetic_order": "ferromagnetic", "kind_of_order_is_decided_in_this_method": false}, "notes_on_the_results": {"notes": ["In 10²¹ V/m², Vzz comes out as +29.8 (asymmetry 0.14) at U. That isn't given as a value, since the f shell may be partly filled, and this calculation can't be relied on for which of its orbitals are filled.", "Where the asymmetry is near 1, Vzz's sign and axis say little.", "The remaining notes are on the crystal's structure and ground state.", "The magnetic order is undecided, since the lowest states are too close to rank with confidence.", "The electrons with a U may settle in several states, and this is the lowest that a search found in this cell."]}, "run_times": {"this_property": ["r²SCAN+U single point with electric field gradients (12 atoms, 288 k-points, spin-polarised): 29 s on 16 vCPUs (Intel Xeon)."]}}